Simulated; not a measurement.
{"formula": "TaFeAs", "space_group": "F-43m", "property": "effective masses", "method": {"name": "r²SCAN without spin–orbit coupling or phonons, as the bare bands' conductivity masses, averaged over each edge's carriers at 300 K", "program": "The DFT code and BoltzTraP2 26.3.1", "known_error": "We have no test on the edges of a gap that may lie between d levels, whose masses depend strongly on the functional."}, "notes": ["The distance to the next band is the least at one k-point, among the states within 0.1 eV of the edge.", "Spin–orbit coupling splits a degenerate valence top, and in our tests on nine cubic crystals made the holes' density-of-states mass 1.8 times lighter.", "The remaining notes are on the crystal's structure and ground state.", "r²SCAN puts the magnetic metals Cr, Fe and Co too low in energy beside many of their compounds, so one that has been made can seem unstable, most of all where that element is among its competing phases.", "The gap in r²SCAN is typically 20 to 30% too narrow, by our tests."], "structure": {"cell": {"a": 5.658}, "sites": [["Ta", "4a", 0, 0, 0], ["Fe", "4c", 0.25, 0.25, 0.25], ["As", "4b", 0.5, 0.5, 0.5]], "relaxed_in": "r²SCAN", "starting_structure": "a calculated one from the Alexandria database"}, "values": {"electron_mass_mₑ": 0.35, "electron_density_of_states_mass_mₑ": 0.74, "effective_density_of_conduction_states_at_300_K_per_cm3": 1.6e+19, "conduction_bottom_at": "X", "distance_to_the_next_conduction_band_eV": 0.37, "hole_mass_mₑ": 0.94, "hole_density_of_states_mass_mₑ": 3.8, "effective_density_of_valence_states_at_300_K_per_cm3": 1.9e+20, "valence_top_at": "L", "distance_to_the_next_valence_band_eV": 0.0}, "ground_state": {"method": "r²SCAN", "program": "dft", "energy_above_hull_meV_per_atom": 53, "magnetic_order": "none"}, "notes_on_the_results": {"notes": ["Two bands meet at the valence top, to within 5 meV."]}, "run_times": {"this_property": ["r²SCAN single point with band energies, 6 runs (3 atoms, 6×6×6 k-mesh): from 5 s (bands at 47 k-points) to 9 s (bands at 320 k-points) on 4 vCPUs (AMD EPYC), summing to 42 s.", "BoltzTraP2, band interpolation and Boltzmann transport (3 atoms, 4 bands, 349 irreducible k-points): 26 s on 4 vCPUs (AMD EPYC).", "Together these used 4.5 vCPU-minutes."]}}